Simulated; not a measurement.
{"formula": "TmPtAl", "space_group": "Pnma", "property": "phonon-limited electrical resistivity", "method": {"name": "Harmonic phonons and their coupling to the electrons by linear response in r²SCAN, without spin–orbit coupling, and then the Boltzmann equation, whose result our own script scales to the converged plasma energy", "program": "our DFT code", "known_error": "In our tests it gave 0.35 to 1.6 times the measured resistivities of 37 compounds, and typically 0.85 times, but no crystal in those tests has 4f moments."}, "notes": ["The mesh of phonons stands for a supercell 12 Å wide. The electrons' smearing of 0.4 eV, with which the phonons were calculated, can hide a weak charge-density wave. For the sums over the Fermi surface, the phonons and their coupling were interpolated onto a much denser mesh.", "The resistivity that is given without an axis is the inverse of the conductivity's mean over directions, the mean free path is a mean too, and the plasma energy a root mean square.", "The 4f moments of Tm, which would scatter the carriers too, are left out. Spin–orbit coupling is left out, which may matter with Pt.", "In our tests on 20 superconductors, λ in r²SCAN was typically 1.5 times the value inferred from experiment.", "The remaining notes are on the crystal's structure and ground state.", "Tm is calculated as trivalent, with its 4f electrons held in the core, so their moment and levels are left out. Its PAW file is pslibrary's, regenerated with an added f projector that was set by agreement with VASP.", "The ground state's values with spin–orbit coupling are our DFT code's without it, plus the changes that VASP finds in r²SCAN, since our DFT code can't add it with our PAW files that hold 4f electrons in the core."], "caution": "Some of these results are doubtful; see the notes after them.", "structure": {"cell": {"a": 6.77, "b": 4.366, "c": 7.681}, "sites": [["Tm", "4c", 0.0292, 0.25, 0.1808], ["Pt", "4c", 0.2688, 0.25, 0.8817], ["Al", "4c", 0.1435, 0.25, 0.5626]], "relaxed_in": "r²SCAN", "starting_structure": "a calculated one from the Materials Project"}, "values": {"resistivity_300K_microohm_cm": 27, "resistivity_by_axis_300K_microohm_cm": {"a": 23, "b": 23, "c": 44}, "resistivity_rise_300K_percent_per_K": 0.36, "resistivity_77K_microohm_cm": 5.1, "resistivity_of_8nm_wire_along_best_of_three_axes_300K_microohm_cm": 37, "current_weighted_mean_free_path_300K_nm": 8.0, "drude_lifetime_300K_fs": 12, "electronic_thermal_conductivity_by_wiedemann_franz_300K_W_per_m_K": 27, "plasma_energy_eV": 3.8, "plasma_energy_by_axis_eV": {"a": 4.1, "b": 4.1, "c": 3.1}, "root_mean_square_fermi_speed_1e6_m_per_s": 0.51, "states_of_both_spins_at_fermi_level_per_eV_per_atom": 0.4, "electron_phonon_coupling_lambda": 0.35, "transport_electron_phonon_coupling": 0.34, "phonon_energy_below_which_half_of_the_transport_coupling_lies_meV": 11, "phonon_energy_below_which_half_of_the_resistivity_at_77K_lies_meV": 9.8}, "ground_state": {"method": "r²SCAN", "program": "our DFT code", "energy_above_hull_meV_per_atom": 0, "magnetic_order_without_4f_moments": "none"}, "notes_on_the_results": {"notes": ["In μΩ cm, the resistivity is 1207 times the transport coupling, λ_tr, over the square of the plasma energy in eV, times 0.96 for how fully 300 K excites the phonons, and times 0.99 for the rest: the current favours the states that scatter least, and the bands change within kT of the Fermi level. The rise with temperature and the value at 77 K are by Ziman's formula, which at 77 K lay 10 to 80% above the full Boltzmann equation in our tests.", "The wire is a square one along a, the best of three directions at right angles, whose walls scatter every electron diffusely. Wires in other directions may differ: in our two tests on cubic metals, they gave up to 7% more in NiAl, and about twice as much in ReO₃.", "The mean free path isn't scaled to the converged plasma energy, and its convergence with the mesh for the Fermi surface wasn't checked. With an eighth of the points on the mesh for the Fermi surface, the resistivity comes out within 1%, and the wire's differs by 1%. The full mesh's density of states is within 3% of the converged one. The phonons' own mesh wasn't refined. At q = (0, 0, 0.5), q = (0, 0.5, 0.5), q = (0.5, 0, 0.5) and q = (0.5, 0.5, 0.5) in the reciprocal axes of the cell that is given, where a distortion would double the primitive cell, the phonons are merely interpolated, so an instability there could be missed.", "The remaining notes are on the crystal's structure and ground state.", "Learned potentials relaxed some other structures of this formula and put them higher, and DFT didn't calculate them, so one may still be lower."]}, "run_times": {"this_property": ["Our DFT code, r²SCAN single point (12 atoms, 54 k-points): 13 s on 4 vCPUs (Intel Xeon).", "Our DFT code, r²SCAN single point (12 atoms, 400 k-points): 12 s on 16 vCPUs (AMD EPYC).", "Our DFT code, r²SCAN relaxation (12 atoms, 168 k-points, 2 steps): 8 s on 16 vCPUs (Intel Xeon).", "Our DFT code, r²SCAN DFPT electron–phonon coupling with its ground state, Boltzmann resistivity and Eliashberg equations (12 atoms, 216 k-points, 8-point q-mesh, 4,096-point fine k- and q-mesh): 90 min on 60 vCPUs (Intel Xeon).", "Together these used 90 vCPU-hours."]}}